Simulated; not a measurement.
{"formula": "BaCeCuSe2S", "space_group": "Cmcm", "property": "magnetic ground state among collinear orders", "method": {"name": "r²SCAN+rVV10", "program": "dft", "known_error": "On compounds of Ce, Yb and the actinides in our tests, it told rightly whether a magnet has a net moment or is an antiferromagnet in 29 of 41, and gave moments to 30 of 43 that have no magnetic order. Its competing phases and elements may have used any of our builds. Put on one zero, their energies agreed within 0.13 meV per atom in nine of ten, but about one magnetic run in fifty ended in another state."}, "notes": ["The moments are spins alone, and a site's is that within a sphere whose radius is about 0.4 of its atom's shortest bond.", "r²SCAN leaves the 4f electron of trivalent Ce at the Fermi level, which can make an insulator a metal. A partly filled 4f shell has several states in r²SCAN, and a calculation can end in one that is up to 0.1 eV per atom above the lowest.", "Beside the open 4f shell of trivalent Ce, Eu or Yb, the gap in r²SCAN+rVV10 usually opens at the 4f levels, and was 4 to 8 times too narrow in our tests on five oxides.", "The moment on Ce is the spin alone, without the orbital moment, which opposes the spin and is usually larger."], "caution": "Some of these results are doubtful; see the notes after them.", "structure": {"cell": {"a": 4.198, "b": 13.764, "c": 10.711}, "sites": [["Ba", "4c", 0, 0.2651, 0.25], ["Ce", "4a", 0, 0, 0], ["Cu", "4c", 0, 0.5312, 0.25], ["Se", "8f", 0, 0.3586, 0.569], ["S", "4c", 0, 0.9386, 0.25]], "relaxed_in": "r²SCAN+rVV10", "starting_structure": "a calculated one from the Open Quantum Materials Database"}, "values": {"magnetic_order": "antiferromagnetic", "kind_of_order_is_decided_in_this_method": true, "net_moment_μB_per_formula_unit": 0.0, "site_moments_μB": {"Ce": [1.0, -1.0]}, "list_of_orders": [{"order": "the ground state's order (spins opposed in all of the Ce–Ce pairs at 4.20 Å, all at 5.36 Å and half at 7.20 Å)", "energy_meV_per_magnetic_atom": -1.8}, {"order": "spins opposed in all of the Ce–Ce pairs at 4.20 Å, half at 5.36 Å and half at 7.20 Å", "energy_meV_per_magnetic_atom": -1.4}, {"order": "spins opposed in all of the Ce–Ce pairs at 4.20 Å, none at 5.36 Å and half at 7.20 Å", "energy_meV_per_magnetic_atom": -1.3}, {"order": "spins opposed in none of the Ce–Ce pairs at 4.20 Å, all at 5.36 Å and all at 7.20 Å", "energy_meV_per_magnetic_atom": -1.1}, {"order": "parallel spins", "energy_meV_per_magnetic_atom": 0}]}, "ground_state": {"method": "r²SCAN+rVV10", "program": "dft", "energy_above_hull_meV_per_atom": 0}, "notes_on_the_results": {"notes": ["By their coarse meshes of k-points, the list's energies can be several meV off.", "Spins are opposed in all of the Ce–Ce pairs at 4.20 Å and in all at 5.36 Å. The spins form alternating (112) layers, 3.2 Å apart. The pairs that S bridges at over 140° are Ce–S–Ce at 5.36 Å (145°), all opposed.", "This is the lowest state found from ten collinear starts. The list's distances and energies, per Ce, are from rougher runs with fewer k-points, on the structure relaxed from parallel spins. With the full k-points, and relaxed only where that promised a gain, this state lies 1.1 meV per Ce below parallel spins. Relaxing this order promised next to no gain, so its structure is the one to which the parallel start relaxed. The list leaves out further states, from −1.1 up."]}}